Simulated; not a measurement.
{"series": "Ions by the loss of NH3 from GaClₙ(NH3), in the gas", "what_changes": "the number of Cl ligands, n", "about": "These values are gathered from the members' own records, and the series may have further members that aren't given here. A pair of members is compared in the methods that have both. The methods disagree on it if two put it in opposite orders, each by more than any stated margin, and it's otherwise too close to tell if one is within that margin. Signs are counted likewise. A percentage is null where the mean size is within the margin. Agreement between methods doesn't show that they're right.", "quantities": [{"quantity": "the threshold at 0 K of dissociative ionisation, in eV", "methods_and_checks": ["A threshold is the least energy that an electron has to bring for the parts at rest, with no barrier or resonance calculated, and a negative one means that the step gives out energy. Single points in PySCF, in a triple-zeta basis with diffuse functions (quadruple zeta for CCSD(T)), on ωB97X-D3(BJ) structures, with a shared spin–orbit shift and, unless the value is vertical, zero-point energy. A member may never have been made. Each ion has the lowest form that any start reached. Other isomers weren't searched for, and may lie lower. The check that follows covers only the members that are marked as within it. On 16 measured thresholds of dissociative ionisation (of halomethanes, three hydrides and three carbonyls), ωB97M-V is off by a mean of 0.25 eV (2.1%), which passes the limit of 3% that was set beforehand, as do its trends."], "members": [{"member": "e⁻ + Ga(NH3) → Ga⁺ + NH3 + 2 e⁻", "ωB97M-V": 6.23, "PBE0-D3(BJ)": 6.44, "r²SCAN-D4": 6.59, "B2GP-PLYP-D3(BJ)": 6.3, "CCSD(T)": 6.29}, {"member": "e⁻ + GaCl(NH3) → GaCl⁺ + NH3 + 2 e⁻", "ωB97M-V": 10.3, "PBE0-D3(BJ)": 10.23, "r²SCAN-D4": 10.26, "B2GP-PLYP-D3(BJ)": 10.23, "CCSD(T)": 10.3}, {"member": "e⁻ + GaCl2(NH3) → GaCl2⁺ + NH3 + 2 e⁻", "ωB97M-V": 9.04, "PBE0-D3(BJ)": 9.11, "r²SCAN-D4": 9.24, "B2GP-PLYP-D3(BJ)": 9.04, "CCSD(T)": 9.06}], "agreement": {"margin": 0.05, "all methods": {"on_each_member's_sign": {"agree": 3, "disagree": 0}, "on_each_pair's_order": {"agree": 3, "disagree": 0}}, "PBE0-D3(BJ) against ωB97M-V": {"on_each_member's_sign": {"agree": 3, "disagree": 0}, "on_each_pair's_order": {"agree": 3, "disagree": 0}, "mean_difference": 0.07, "mean_absolute_difference_as_percent_of_the_mean_size": 1.4, "mean_absolute_difference_in_changes_between_members_as_percent_of_their_mean_size": 6.9}, "r²SCAN-D4 against ωB97M-V": {"on_each_member's_sign": {"agree": 3, "disagree": 0}, "on_each_pair's_order": {"agree": 3, "disagree": 0}, "mean_difference": 0.173, "mean_absolute_difference_as_percent_of_the_mean_size": 2.3, "mean_absolute_difference_in_changes_between_members_as_percent_of_their_mean_size": 9.8}, "B2GP-PLYP-D3(BJ) against ωB97M-V": {"on_each_member's_sign": {"agree": 3, "disagree": 0}, "on_each_pair's_order": {"agree": 3, "disagree": 0}, "mean_difference": 0.0, "mean_absolute_difference_as_percent_of_the_mean_size": 0.5, "mean_absolute_difference_in_changes_between_members_as_percent_of_their_mean_size": 3.4}, "CCSD(T) against ωB97M-V": {"on_each_member's_sign": {"agree": 3, "disagree": 0}, "on_each_pair's_order": {"agree": 3, "disagree": 0}, "mean_difference": 0.0267, "mean_absolute_difference_as_percent_of_the_mean_size": 0.3, "mean_absolute_difference_in_changes_between_members_as_percent_of_their_mean_size": 1.5}}}, {"quantity": "the threshold at 0 K of dissociative attachment, with the electron on what remains, in eV", "methods_and_checks": ["A threshold is the least energy that an electron has to bring for the parts at rest, with no barrier or resonance calculated, and a negative one means that the step gives out energy. Single points in PySCF, in a triple-zeta basis with diffuse functions (quadruple zeta for CCSD(T)), on ωB97X-D3(BJ) structures, with a shared spin–orbit shift and, unless the value is vertical, zero-point energy. A member may never have been made. Each ion has the lowest form that any start reached. Other isomers weren't searched for, and may lie lower. Thresholds of attachment aren't checked against measurements."], "members": [{"member": "e⁻ + Ga(NH3) → Ga⁻ + NH3", "note": "One determinant may give only part of the spin–orbit lowering of the free Ga⁻, so thresholds that produce it may be too high.", "ωB97M-V": 0.14, "PBE0-D3(BJ)": 0.07, "r²SCAN-D4": 0.01, "B2GP-PLYP-D3(BJ)": 0.18, "CCSD(T)": 0.06}, {"member": "e⁻ + GaCl(NH3) → GaCl⁻ + NH3", "ωB97M-V": 0.22, "PBE0-D3(BJ)": 0.15, "r²SCAN-D4": 0.1, "B2GP-PLYP-D3(BJ)": 0.22, "CCSD(T)": 0.18}, {"member": "e⁻ + GaCl2(NH3) → GaCl2⁻ + NH3", "ωB97M-V": -2.2, "PBE0-D3(BJ)": -2.04, "r²SCAN-D4": -1.97, "B2GP-PLYP-D3(BJ)": -2.1, "CCSD(T)": -2.16}], "agreement": {"margin": 0.05, "all methods": {"on_each_member's_sign": {"agree": 2, "disagree": 0, "too_close_to_tell": 1}, "on_each_pair's_order": {"agree": 2, "disagree": 0, "too_close_to_tell": 1}}, "PBE0-D3(BJ) against ωB97M-V": {"on_each_member's_sign": {"agree": 3, "disagree": 0}, "on_each_pair's_order": {"agree": 3, "disagree": 0}, "mean_difference": 0.00667, "mean_absolute_difference_as_percent_of_the_mean_size": 11.7, "mean_absolute_difference_in_changes_between_members_as_percent_of_their_mean_size": 9.5}, "r²SCAN-D4 against ωB97M-V": {"on_each_member's_sign": {"agree": 2, "disagree": 0, "too_close_to_tell": 1}, "on_each_pair's_order": {"agree": 3, "disagree": 0}, "mean_difference": -0.00667, "mean_absolute_difference_as_percent_of_the_mean_size": 18.8, "mean_absolute_difference_in_changes_between_members_as_percent_of_their_mean_size": 14.9}, "B2GP-PLYP-D3(BJ) against ωB97M-V": {"on_each_member's_sign": {"agree": 3, "disagree": 0}, "on_each_pair's_order": {"agree": 2, "disagree": 0, "too_close_to_tell": 1}, "mean_difference": 0.0467, "mean_absolute_difference_as_percent_of_the_mean_size": 5.5, "mean_absolute_difference_in_changes_between_members_as_percent_of_their_mean_size": 4.1}, "CCSD(T) against ωB97M-V": {"on_each_member's_sign": {"agree": 3, "disagree": 0}, "on_each_pair's_order": {"agree": 3, "disagree": 0}, "mean_difference": -0.0267, "mean_absolute_difference_as_percent_of_the_mean_size": 6.3, "mean_absolute_difference_in_changes_between_members_as_percent_of_their_mean_size": 5.0}}}]}